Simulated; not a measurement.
{"formula": "SrGd2Co2O7", "space_group": "P2_1", "property": "effective masses", "method": {"name": "r²SCAN+U without spin–orbit coupling or phonons, as the bare bands' conductivity masses, averaged over each edge's carriers at 300 K", "program": "The DFT code and BoltzTraP2 26.3.1"}, "notes": ["A carrier's mass is the harmonic mean over directions.", "The distance to the next band is the least at one k-point, among the states within 0.1 eV of the edge.", "Spin–orbit coupling on its heavy atoms can change the masses markedly.", "The moments are held in their order, which a real crystal may have lost at 300 K. Another order, even of nearly the same energy, can halve or double a heavy mass.", "Values are capped at 50 mₑ. A heavier mass is only rough, and the interpolation's noise can make it far too light.", "These masses can depend strongly on the U, and with the same U two codes differed by a quarter in one of our tests. Real carriers in such a crystal may hop as small polarons, which are left out.", "Coordinates of k are in the reciprocal axes of the conventional cell.", "The remaining notes are on the crystal's structure and ground state.", "In our tests on oxides, the gap in r²SCAN with a U missed measured ones by 0.5 eV on average, and was about as often too wide as too narrow.", "r²SCAN+U can choose the wrong magnetic order, or give one to a crystal that really has none.", "With a U, an order of the d orbitals can distort a crystal far more than it really does."], "caution": "Some of these results are doubtful; see the notes after them.", "values": {"electron_mass_mₑ": 12, "electron_masses_by_direction_mₑ": {"along a": 7.7, "along b": 8.9, "along c": "over 50"}, "electron_density_of_states_mass_mₑ": 6.9, "effective_density_of_conduction_states_at_300_K_per_cm3": 4.5e+20, "conduction_bottom_at": "zone-boundary point k = (0, 0, 0.5)", "distance_to_the_next_conduction_band_of_its_spin_eV": 0.08, "hole_mass_mₑ": 0.35, "hole_masses_by_direction_mₑ": {"along b": 0.2, "along a": 0.29, "along c": "over 50"}, "hole_density_of_states_mass_mₑ": 0.73, "effective_density_of_valence_states_at_300_K_per_cm3": 1.6e+19, "valence_top_at": "zone-boundary point k = (0, 0.5, 0)", "distance_to_the_next_valence_band_of_its_spin_eV": 0.22}, "structure": {"cell": {"a": 5.452, "b": 5.473, "c": 19.514, "beta": 90.15}, "sites": [["Sr", "2a", 0.0036, 0, 0.2515], ["Sr", "2a", 0.4909, 0.4879, 0.2511], ["Gd", "2a", 0.0207, 0.0125, 0.4314], ["Gd", "2a", 0.0235, 0.011, 0.0685], ["Gd", "2a", 0.4794, 0.4653, 0.0682], ["Gd", "2a", 0.4836, 0.4704, 0.4312], ["Co", "2a", 0.0035, 0.9956, 0.6471], ["Co", "2a", 0.004, 0.9946, 0.848], ["Co", "2a", 0.492, 0.4821, 0.8446], ["Co", "2a", 0.4965, 0.4885, 0.6492], ["O", "2a", 0.0377, 0.0306, 0.7451], ["O", "2a", 0.043, 0.4438, 0.4559], ["O", "2a", 0.0508, 0.4361, 0.0419], ["O", "2a", 0.2408, 0.2506, 0.3429], ["O", "2a", 0.2414, 0.7457, 0.8561], ["O", "2a", 0.2426, 0.2369, 0.6265], ["O", "2a", 0.2428, 0.7371, 0.3588], ["O", "2a", 0.2452, 0.7309, 0.1431], ["O", "2a", 0.2446, 0.7494, 0.6428], ["O", "2a", 0.253, 0.2372, 0.1598], ["O", "2a", 0.2536, 0.244, 0.8736], ["O", "2a", 0.4486, 0.0429, 0.0421], ["O", "2a", 0.4507, 0.0477, 0.4584], ["O", "2a", 0.4708, 0.4593, 0.7504]], "relaxed_in": "r²SCAN+U (U = 2.3 eV on Co)", "starting_structure": "a calculated one from the Materials Project"}, "ground_state": {"method": "r²SCAN+U", "program": "dft", "energy_above_hull_meV_per_atom": 38, "magnetic_order": "antiferromagnetic", "kind_of_order_is_decided_in_this_method": false}, "notes_on_the_results": {"notes": ["Electrons, whose edge lies at the zone-boundary point k = (0, 0, 0.5): 7.67 mₑ along a, 8.95 along b and over 9500 along c, with a harmonic mean of 12.4. Their density-of-states mass, with all bands and valleys, is 6.90 mₑ. At the edge's own wavevector, the next band of its spin lies 0.65 eV higher. Among the states within 0.1 eV of the edge, that vertical distance falls to about 0.08 eV.", "Holes, whose edge lies at the zone-boundary point k = (0, 0.5, 0): 0.20 mₑ along b, 0.29 along a and over 40000 along c, with a harmonic mean of 0.35. Their density-of-states mass, with all bands and valleys, is 0.73 mₑ. At the edge's own wavevector, the next band of its spin lies 0.31 eV lower. Among the states within 0.1 eV of the edge, that vertical distance falls to about 0.22 eV.", "HSE06 puts the conduction bottom at zone-boundary point k = (0, 0.5, 0), so the electrons' masses may differ from these.", "The gap of these bands, 0.57 eV, is well under HSE06's, 1.94, but HSE06 can overstate the gaps of such compounds, so either may be the nearer.", "The real crystal may be a metal, without these band edges.", "The remaining notes are on the crystal's structure and ground state.", "The crystal's relaxation began in space group P4_2/mnm with 48 atoms in the primitive cell, and didn't keep that symmetry.", "Against the structure on which the magnetic orders were first compared, the lowest one's relaxation shifts atoms by up to 0.10 Å."], "on_the_method": {"known_error": "We have no test on magnets or on bands as narrow as its electrons', whose masses depend strongly on the functional and the U, and whose real carriers often hop as small polarons."}}, "run_times": {"this_property": ["r²SCAN+U single point with band energies, 11 runs (48 atoms, 32 k-points, spin-polarised): from 1.8 min (bands at 50 k-points) to 15 min (bands at 160 k-points) on 16 vCPUs, summing to 70 min.", "BoltzTraP2, band interpolation and Boltzmann transport (48 atoms, 12 bands, 607 irreducible k-points): 28 s on 4 vCPUs (AMD EPYC).", "Together these used 19 vCPU-hours."]}}